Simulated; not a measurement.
{"formula": "V4O7", "space_group": "P-1", "property": "relaxed structure and ground state", "method": {"name": "HSEsol", "program": "dft", "in_general": "The crystal is relaxed with density functional theory in a plane-wave PAW code, using HSEsol, a hybrid of PBEsol with a quarter of exact exchange at short range, with spin. DFT starts from a learned potential's guess (PET-MAD or PET-OMat) where that lies near the starting structure, and from the starting structure too where the guess goes far. A few collinear magnetic orders are tried wherever a moment survives, and the relaxation keeps the starting symmetry unless such an order lowers it. All this is at 0 K, for perfectly ordered crystals, without zero-point energy, spin–orbit coupling, a Hubbard U or long-range dispersion forces. Here r²SCAN relaxes each crystal first and searches its magnetic orders. HSEsol then relaxes it again on a coarser k-mesh, and its energy is corrected to the usual mesh by the change that r²SCAN shows between the two. In HSE06, where we tested it, that leaves an error of about 2 meV per atom in an insulator, and up to 20 in a metal. Where both functionals give a crystal no moments and a gap of over 0.15 eV, and r²SCAN shows that the coarser mesh displaces its structure, that is corrected in the same way.", "caveats": ["HSEsol keeps HSE06's screening length, which HSE06's authors chose partly by its agreement with 13 solids' measured band gaps, and this crystal may have been among them."]}, "structure": {"cell": {"a": 5.479, "b": 6.778, "c": 6.903, "alpha": 63.49, "beta": 71.33, "gamma": 76.2}, "sites": [["V", "2i", 0.1858, 0.0998, 0.2577], ["V", "2i", 0.1877, 0.1042, 0.7537], ["V", "2i", 0.2701, 0.6349, 0.5912], ["V", "2i", 0.2843, 0.6285, 0.0857], ["O", "2i", 0.0284, 0.1692, 0.0154], ["O", "2i", 0.0896, 0.4077, 0.2506], ["O", "2i", 0.1644, 0.7745, 0.3009], ["O", "2i", 0.201, 0.946, 0.5728], ["O", "2i", 0.3579, 0.3278, 0.5935], ["O", "2i", 0.4011, 0.5248, 0.8486], ["O", "2i", 0.4518, 0.8886, 0.8722]], "relaxed_in": "HSEsol", "starting_structure": "a measured one from the Crystallography Open Database", "before_relaxation": {"space_group": "P-1", "cell": {"a": 5.514, "b": 6.797, "c": 7.004, "alpha": 63.97, "beta": 70.7, "gamma": 75.46}, "sites": [["V", "2i", 0.1816, 0.0997, 0.2593], ["V", "2i", 0.1856, 0.104, 0.7573], ["V", "2i", 0.2655, 0.6385, 0.5852], ["V", "2i", 0.296, 0.6242, 0.0789], ["O", "2i", 0.0247, 0.1714, 0.0194], ["O", "2i", 0.092, 0.4056, 0.254], ["O", "2i", 0.1695, 0.7746, 0.2974], ["O", "2i", 0.2045, 0.95, 0.5675], ["O", "2i", 0.3571, 0.328, 0.5918], ["O", "2i", 0.3945, 0.5276, 0.8405], ["O", "2i", 0.4582, 0.8896, 0.8714]]}}, "values": {"volume_Å3_per_atom": 9.82, "density_g_per_cm3": 4.86, "formation_energy_eV_per_atom": -2.734, "band_gap_eV": 1.94, "least_direct_gap_eV": 1.99, "magnetic_order": "antiferromagnetic", "net_spin_moment_μB_per_formula_unit": 0.0, "largest_atomic_spin_moment_μB": 1.45}, "measured": ["Measured at an unlisted temperature: a = 5.514 Å, b = 6.797 Å, c = 7.004 Å, α = 63.97°, β = 70.70° and γ = 75.46° (Marezio et al., Journal of Solid State Chemistry 6, 419, 1973; COD 1528718). The relaxed volume is 2.2% smaller. In the measured cell, the relaxed fractional coordinates put every atom within 0.08 Å of its measured place."], "notes_on_the_results": {"notes": ["Relaxed V₄O₇: space group P-1, 22 atoms in the primitive cell, 9.82 Å³ per atom, 4.86 g/cm³", "Neighbours: V1 and V3 have 6 O at 1.90 to 2.12 Å [VO₆ octahedron, uneven bonds, angles 77 to 106°]. V2 and V4 have 6 O at 1.71 to 2.14 Å [VO₆ octahedron, uneven bonds, angles 75 to 109°]. O1 and O3 have 4 V at 1.93 to 2.14 Å. O2, O6 and O7 have 3 V at 1.77 to 2.01 Å. O4 has 4 V at 1.95 to 2.09 Å. O5 has 3 V (1 at 1.71, 1 at 2.02 and 1 at 2.03 Å). The shortest V–V distance is 2.77 Å.", "Formation energy: −2.734 eV per atom, from bcc V (space group Im-3m, ferromagnetic in the lowest state that our search found in HSEsol, unlike the real metal) and O₂ molecules.", "Magnetism: antiferromagnetic, with no net moment. Spins are parallel out to 2.77 Å, and opposed in all of the V4–V4 pairs at 2.85 Å and in all of the V1–V3 pairs at 2.90 Å. The moments within atomic spheres, whose radii are about 0.4 of each atom's shortest bond and so grow with it, are V1 ±1.45, V2 ±0.77, V3 ±1.42, V4 ±0.77, O2 ±0.04, O5 ±0.06 μB. r²SCAN's lowest order has no gap, so the orders were also searched in r²SCAN with a U, and its best with opposed spins was then relaxed in HSEsol, as were parallel spins. In HSEsol it lies 3.8 meV per V below them. In r²SCAN itself, the best order with opposed spins lies 28 meV per V above parallel spins.", "r²SCAN had relaxed the crystal to 10.01 Å³ per atom.", "The first relaxation, in r²SCAN, ended with no gap, so HSEsol was also started from the starting structure. That start ended 16 meV per atom lower. The second one's result is given.", "Band gap (HSEsol): 1.94 eV, indirect. The least direct gap is 1.99 eV. That is in the zone of the magnetic cell, which is twice as large as the crystal's primitive cell and folds its bands. On this structure r²SCAN's gap is 0.26 eV, and its least direct gap is 0.29 eV."]}, "run_times": {"this_calculation": ["The learned potential PET-OMat, first guess at the structure, which DFT may not use (22 atoms): 8 s on 4 vCPUs (Intel Xeon).", "r²SCAN single point, 113 runs: from 5 s (22 atoms, 96 k-points, light settings) to 4.4 min (44 atoms, 224 k-points, spin-polarised) on 16 vCPUs, summing to 1.7 h.", "r²SCAN single point (22 atoms, 24 k-points, spin-polarised): 28 s on 4 vCPUs (Intel Xeon).", "r²SCAN relaxation, 7 runs (spin-polarised): from 7.0 min (22 atoms, 175 k-points, 10 steps) to 29 min (44 atoms, 105 k-points, 13 steps) on 16 vCPUs, summing to 1.8 h.", "r²SCAN+U single point, 122 runs: from 6 s (22 atoms, 36 k-points, spin-polarised, light settings) to 7.7 min (44 atoms, 32 k-points, spin-polarised, light settings) on 16 vCPUs, summing to 2.0 h.", "r²SCAN+U single point (22 atoms, 36 k-points, light settings): 49 s on 4 vCPUs (Intel Xeon).", "r²SCAN+U search for the lowest filling of the orbitals, 4 runs (spin-polarised, light settings): from 15 s to 4.2 min (both of those: 22 atoms, 12 k-points) on 4 vCPUs, summing to 7.4 min.", "HSEsol single point, 4 runs (22 atoms, spin-polarised): from 3.0 min (24 k-points) to 14 min (32 k-points) on 16 vCPUs, summing to 30 min.", "HSEsol single point, 6 runs (44 atoms, spin-polarised): from 6.4 min (12 k-points) to 24 min (16 k-points) on 32 vCPUs, summing to 73 min.", "PBEsol+U single point, 13 runs (spin-polarised): from 11 s (22 atoms, 12 k-points) to 77 s (44 atoms, 6 k-points) on 4 vCPUs, summing to 6.6 min.", "PBEsol+U search for the lowest filling of the orbitals, 5 runs (spin-polarised, light settings): from 57 s (22 atoms, 12 k-points) to 16 min (44 atoms, 6 k-points) on 4 vCPUs (AMD EPYC), summing to 27 min.", "HSEsol relaxation, 3 runs (44 atoms, spin-polarised): from 48 min (12 k-points, 11 steps) to 68 min (16 k-points, 8 steps) on 32 vCPUs, summing to 2.9 h.", "HSEsol relaxation, 2 runs (22 atoms, spin-polarised): 19 min (24 k-points, 9 steps) and 60 min (32 k-points, 10 steps) on 16 vCPUs.", "r²SCAN single point with band energies, 3 runs (44 atoms, 216 k-points, spin-polarised): from 2.1 min (bands at 53 k-points) to 4.2 min (bands at 174 k-points) on 16 vCPUs, summing to 9.3 min.", "HSEsol single point with band energies (44 atoms, 18 k-points, bands at 9 k-points, spin-polarised): 11 min on 32 vCPUs (AMD EPYC).", "Together these used 259 vCPU-hours."]}}